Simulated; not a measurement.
{"formula": "BaAu4In6", "space_group": "P-6m2", "property": "optical response and colour of a metal", "method": {"name": "r²SCAN", "program": "dft", "known_error": "In our tests on 21 metals, its reflectance near 633 nm missed the measured one by 4 percentage points in the median, but by 19 to 28 in copper, TiN and AuAl₂, and in an earlier test by 38 in VN."}, "notes": ["The spectrum is that of independent particles, without local fields or spin–orbit coupling. The free electrons' damping isn't calculated, but taken as 0.1 eV. The transitions between bands are smeared by 0.1 eV, and their lifetimes, which would smooth peaks and dips, are left out.", "A reflectance is a flat surface's at normal incidence, and the colour is that of its mirror reflection in daylight. They and ε are means over polarisations. The film is free-standing and has that mean ε, and the sunlight is AM1.5G. The sphere is far smaller than the wavelength, and a value for a range is a mean over photon energy.", "r²SCAN puts the filled d bands of Au too high, so any transitions from them begin too low, in a true metal by some tenths of an eV.", "The lowest plasmon is taken as the first energy at which ε₁ rises through zero with an ε₂ under 2, or under 5 if that zero is sharp. The strongest peak of energy loss can lie far higher. Over 8 eV ε₁ often grazes zero, so the plasmon can be many eV wide, and another zero could have counted. Its energy hasn't been tested against measurement."], "values": {"unscreened_plasma_energy_of_free_electrons_eV": 4.7, "least_unscreened_plasma_energy_over_polarisations_eV": 4.13, "polarisation_of_plasmon_and_onset": "along c", "lowest_plasmon_eV": 10.47, "interband_onset_eV": null, "reflectance_percent": {"450 nm": 68, "550 nm": 70, "633 nm": 74, "650 nm": 73}, "permittivity_at_633_nm": {"ε1": -18, "ε2": 21}, "interband_ε2": {"0.5 eV": 183, "0.75 eV": 88, "1 eV": 59, "1.25 eV": 43, "1.5 eV": 27, "2 eV": 19, "3 eV": 11, "5 eV": 3.0}, "plasmonic_quality_−ε1/ε2_at_633_nm": 0.87, "colour_CIELAB": {"L*": 87, "a*": 2, "b*": 2, "C*": 3}, "sunlight_absorbed_by_an_opaque_piece_percent": 25, "daylight_through_a_10_nm_film_percent": 22, "width_of_hyperbolic_range_eV": 0.0, "absorption_of_a_small_sphere_in_water_um2_per_um3": {"400 to 700 nm": 14, "700 to 1350 nm": 2.8}, "mean_interband_ε2_from_800_to_2500_nm": 71}, "structure": {"cell": {"a": 8.138, "c": 4.509}, "sites": [["Ba", "1a", 0, 0, 0], ["Au", "1c", "1/3", "2/3", 0], ["Au", "3k", 0.7989, 0.2011, 0.5], ["In", "3j", 0.536, 0.464, 0], ["In", "3k", 0.1996, 0.8004, 0.5]], "relaxed_in": "r²SCAN", "starting_structure": "a calculated one from the Alexandria database"}, "ground_state": {"method": "r²SCAN", "program": "dft", "energy_above_hull_meV_per_atom": 20, "magnetic_order": "none"}, "notes_on_the_results": {"notes": ["The free electrons' plasma energy is 4.70 eV (4.1 across c and 5.7 along c). The plasmon is given for light polarised along c, where the crystal conducts best. With the transitions between bands, the lowest plasmon lies at 10.47 eV, where that polarisation's ε₁ rises through zero and ε₂, with the free electrons' part, is 1.1.", "For light polarised along c, the ε₂ of the transitions between bands is already over 1 at 0.3 eV, the lowest energy that is looked at, so no onset is given. A clear window, in which it stays under 1 just above the plasmon, is looked for only where the plasmon lies under 5 eV.", "The absorption of a small sphere of it in water has no strong, clear peak between 0.5 and 5 eV, but rises to 175 μm² per μm³ by 5 eV. The sphere's plasmon needs ε₁ near −3.5 and a small ε₂.", "From 0.3 eV, the lowest energy that is looked at, to 0.42 eV, ε₁ is negative for one polarisation and positive for another. But to count as hyperbolic it has to be larger in size than ε₂ in both, and no such range is 0.05 eV wide. Within that stretch it comes nearest at 0.33 eV, where ε is 37 + 239i across c and −193 + 245i along c."]}, "run_times": {"this_property": ["r²SCAN single point with independent-particle optics (11 atoms, 270 k-points, 162 bands, k·p interpolation between the k-points): 88 s on 4 vCPUs (AMD EPYC)."]}}